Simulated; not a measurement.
{"formula": "Hf5Ru6Al", "space_group": "Immm", "property": "orbital make-up of the electronic states", "method": {"name": "r²SCAN, with Löwdin's projections of the states", "program": "our DFT code", "known_error": "In our tests on 61 crystals, our DFT code and VASP agreed within 0.05 eV on a centre and 1 point on a share nine times in ten, but another choice of orbitals often changes a share by 10 to 60% of itself, and typically moves a centre by 0.1 eV, or by 0.3 for an early metal's d and 0.7 for a metal's p."}, "notes": ["Our DFT code projects the states on free atoms' orbitals, made orthogonal by Löwdin's method, and our own script averages over energy, so counts and shares are approximate.", "A shell's centre is the mean energy of the middle 80% of its filled states, over all its element's atoms, and its marks are the means around their 10% and 90% points. Its count includes its share of the bonds, so a formally empty shell has one too.", "Energies are from the Fermi level, and states are counted down to −12 eV, or −17 for Hf 5d and Al 3p. A shell may have gaps between its marks, so its centre is a mean and needn't be a level. Weight in a distant band can pull a mark far out, and the centre too.", "Densities of states are of both spins, and are converged to about 5%, except beside narrow peaks and in dips. Those at the Fermi level are averaged over about 0.1 eV, so beside a steep edge they take in its tail.", "The rest of the states lies in shells that aren't named, such as most elements' outer s, or in no orbital, as between the atoms. Most metals' empty p shells aren't projected on, so their neighbours' counts and shares take in part of that weight.", "These states are calculated without spin–orbit coupling, which would split Hf 5d."], "values": {"filled_shells": {"Hf 5d": {"electrons_per_atom": 2.8, "centre_eV": -2.77, "lower_mark_eV": -4.5, "upper_mark_eV": -0.9}, "Ru 4d": {"electrons_per_atom": 7.4, "centre_eV": -2.44, "lower_mark_eV": -4.2, "upper_mark_eV": -1.0}, "Al 3p": {"electrons_per_atom": 2.1, "centre_eV": -3.3, "lower_mark_eV": -5.3, "upper_mark_eV": -0.9}}, "states_at_the_fermi_level_per_eV_per_atom": 0.19, "mean_states_per_eV_per_atom_in_ranges_from_the_fermi_level": {"−1.5 to 0 eV": 0.82, "−0.3 to 0 eV": 0.28, "0 to 0.3 eV": 0.16, "0 to 1.5 eV": 0.34}, "shares_at_the_fermi_level_percent": {"Ru 4d": 35, "Hf 5d": 27, "Al 3p": 9, "the rest": 29}, "states_at_the_fermi_level_per_eV_per_atom_of_its_element": {"Hf 5d": 0.12, "Ru 4d": 0.13, "Al 3p": 0.19}}, "structure": {"cell": {"a": 4.513, "b": 6.397, "c": 13.54}, "sites": [["Hf", "2a", 0, 0, 0], ["Hf", "4i", 0, 0, 0.3402], ["Hf", "4j", 0.5, 0, 0.1681], ["Ru", "4h", 0, 0.2505, 0.5], ["Ru", "8l", 0, 0.2506, 0.1663], ["Al", "2d", 0.5, 0, 0.5]], "relaxed_in": "r²SCAN", "starting_structure": "a calculated one from the Alexandria database"}, "ground_state": {"method": "r²SCAN", "program": "our DFT code", "energy_above_hull_meV_per_atom": 0, "magnetic_order": "none"}, "notes_on_the_results": {"notes": ["Within 1.5 eV of the Fermi level the density of states, per eV and atom and averaged over about 0.1 eV, is highest (1.53) at the lower end of that range. Within 1.5 eV of the Fermi level it is lowest (0.096) at +0.55 eV."]}, "run_times": {"this_property": ["Our DFT code, r²SCAN single point with density of states (12 atoms, 8×8×8 k-mesh, 15×15×15 k-mesh for the density of states): 82 s on 16 vCPUs (AMD EPYC)."]}}